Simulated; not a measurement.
{"formula": "C18H4Cl4N4S4", "space_group": "P-1", "property": "band gap", "method": {"name": "HSE06, without phonons or spin–orbit coupling, but for the values that name the coupling", "program": "dft", "known_error": ""}, "notes": ["HSE06's band edges were sought on its k-mesh, at points where the ground state's bands lie at or near their edges, and where its own levels pointed to a narrower gap. So a place that symmetry doesn't fix is usually taken from those bands, and is only rough.", "Coordinates of k are in the reciprocal axes of the conventional cell."], "values": {"band_gap_eV": 1.83, "gap_type": "indirect", "valence_top_at": "zone-boundary point k = (0, 0.5, −0.5)", "conduction_bottom_at": "Γ", "least_direct_gap_eV": 1.97, "least_direct_gap_at": "near k = (0, 0.07, −0.08)", "band_gap_with_spin_orbit_eV": 1.83}, "structure": {"cell": {"a": 6.064, "b": 7.554, "c": 10.287, "alpha": 87.89, "beta": 78.63, "gamma": 78.41}, "sites": [["C", "2i", 0.0013, 0.0335, 0.0599], ["C", "2i", 0.1089, 0.6054, 0.2886], ["C", "2i", 0.1116, 0.7103, 0.506], ["C", "2i", 0.1145, 0.8101, 0.7106], ["C", "2i", 0.1227, 0.3061, 0.6999], ["C", "2i", 0.1209, 0.198, 0.4833], ["C", "2i", 0.121, 0.0997, 0.2779], ["C", "2i", 0.224, 0.6117, 0.3906], ["C", "2i", 0.2359, 0.208, 0.5878], ["H", "2i", 0.4001, 0.5405, 0.3834], ["H", "2i", 0.4129, 0.1386, 0.5795], ["N", "2i", 0.2279, 0.7167, 0.6061], ["N", "2i", 0.2357, 0.1023, 0.372], ["S", "2i", 0.2412, 0.8317, 0.8455], ["S", "2i", 0.2485, 0.9901, 0.128], ["Cl", "2i", 0.2491, 0.4907, 0.1446], ["Cl", "2i", 0.2677, 0.3238, 0.8252]], "relaxed_in": "r²SCAN+rVV10", "starting_structure": "a measured one from the Crystallography Open Database"}, "ground_state": {"method": "r²SCAN+rVV10", "program": "dft", "energy_above_hull_meV_per_atom": 263, "band_gap_eV": 1.26, "magnetic_order": "none"}, "notes_on_the_results": {"notes": ["Spin–orbit coupling doesn't change the gap in r²SCAN on this structure, and so is taken not to change HSE06's."]}, "run_times": {"this_property": ["HSE06 single point with band energies (34 atoms, 40 k-points, bands at 5 k-points): 34 s on 32 vCPUs (AMD EPYC).", "r²SCAN single point, 2 runs (34 atoms): 7 s (24 k-points) and 32 s (90 k-points) on 16 vCPUs.", "r²SCAN single point with band energies, 2 runs (34 atoms, 24 k-points): 13 s (bands at 51 k-points) and 17 s (bands at 118 k-points) on 16 vCPUs.", "r²SCAN+SOC single point with band energies (34 atoms, 24 k-points, with a search for the band edges over many further k-points): 21 s on 16 vCPUs (AMD EPYC).", "Together these used 42 vCPU-minutes.", "Of these, the runs added for a study of the band edges with spin–orbit coupling (methods run: r²SCAN, r²SCAN+SOC) used 24 vCPU-minutes.", "A calculation may also rest on runs that weren't added for it."]}}